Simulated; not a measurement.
{"formula": "La3SbP", "space_group": "Pnma", "property": "Mössbauer parameters", "of": {"nucleus": "121Sb"}, "method": {"name": "r²SCAN+rVV10", "program": "dft", "known_error": "In our tests its isomer shifts missed 16 measured ones by 0.5 mm/s on average, and its quadrupole couplings missed 83 measured ones of various elements, three of them Sb's, by 10% in the median."}, "notes": ["The parameters are for atoms at rest. Velocities are for the γ ray of 37.13 keV. The coupling is eQVzz, for the ground level's tabulated quadrupole moment Q of −543 mb (Stone, IAEA, INDC(NDS)-0833, 2021).", "The hyperfine field rests on the calculated magnetic order, leaves out its orbital and dipolar parts, and isn't given as a value. At Sb in Pd₂MnSb it was 15% too large (Phys. Rev. C 13, OSTI 7362589).", "The isomer shift is against InSb, from the density at the nucleus by a straight line that is fitted to the measured shifts of 16 sites. In our tests that line put InSb itself at +0.47 mm/s, and not at zero. How well it ranks similar crystals hasn't been tested.", "Spin–orbit coupling is left out, which can move the gradients at and beside Sb. In our tests it moved some heavy elements' by next to nothing, and Bi's in Bi₂Se₃ by over half.", "The gradients are those of the magnetic state, whose order, uneven filling of the orbitals or slight distortion can give a site a gradient or an asymmetry that the structure's symmetry forbids.", "The remaining notes are on the crystal's structure and ground state.", "r²SCAN+rVV10 can give a metal moments that are too large, or that the real one lacks, and can choose the wrong order."], "caution": "The crystal's structure or ground state is in some doubt; see the notes after the results.", "structure": {"cell": {"a": 8.823, "b": 4.417, "c": 15.713}, "sites": [["La", "4c", 0.0252, 0.25, 0.109], ["La", "4c", 0.1513, 0.25, 0.5167], ["La", "4c", 0.3088, 0.25, 0.7821], ["Sb", "4c", 0.4137, 0.25, 0.1771], ["P", "4c", 0.1759, 0.25, 0.9451]], "relaxed_in": "r²SCAN+rVV10", "starting_structure": "a calculated one from the Alexandria database"}, "values": {"sites": {"Sb": {"isomer_shift_mm_per_s": 1.38, "quadrupole_coupling_mm_per_s": 2.54, "Vzz_1e21_V_per_m2": -5.8, "asymmetry": 0.39, "Vzz_axis": "along b", "contact_hyperfine_field_T": null}}}, "ground_state": {"method": "r²SCAN+rVV10", "program": "dft", "energy_above_hull_meV_per_atom": 32, "magnetic_order": "ferromagnetic", "kind_of_order_is_decided_in_this_method": false}, "notes_on_the_results": {"notes": ["At Sb the calculation gives a contact hyperfine field of +0.9 T, counted as positive along the crystal's net spin moment.", "By Löwdin's projections, Sb's valence shell holds 1.53 s and 3.86 p electrons, of which the p orbital along the axis of Vzz holds 1.31 electrons, and the two across it 1.28 each on average. These counts move charge from anions to cations, so they compare only between sites with like neighbours, and to about 0.03 electron. In our tests an imbalance of under 0.2 electron followed the gradient poorly. In a few test crystals an s electron was worth about −19 mm/s of shift, and a p electron +1.", "The remaining notes are on the crystal's structure and ground state.", "The magnetic order is undecided, since a rougher run with opposed spins, which are slight within the atomic spheres, ended near or below parallel spins and wasn't followed up."]}, "run_times": {"this_property": ["r²SCAN+rVV10 single point with electric field gradients, 2 runs (20 atoms, spin-polarised): 1.7 min (144 k-points) and 2.7 min (300 k-points) on 16 vCPUs (AMD EPYC).", "r²SCAN+rVV10 single point (20 atoms, 144 k-points, spin-polarised): 2.2 min on 16 vCPUs (AMD EPYC).", "Together these used 1.8 vCPU-hours."]}}